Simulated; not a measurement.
{"step": "CH3CHCHC(CH3)O* → CH3CCHC(CH3)O* + H*", "face": "RuAl(110)", "about": "Part of a network of reactions for the thermal atomic layer deposition of RuAl on itself. The slab was cut from the crystal at rev-vdW-DF2's lattice (a = 2.993 Å), and is 6.3 Å thick, with its lowest 50% of atoms held and Al and Ru outermost. In rev-vdW-DF2 its surface energy is 42% above that of the lowest face that was tried, (100), at chemical potentials midway between those of the film's equilibria with its two neighbouring solids. In rev-vdW-DF2's tests of this slab with Cl, CO and an adatom, a finer k-mesh than the energies' moved an energy of adsorption by up to 0.007 eV (0.4%), a wider cell (where the site was the same) by 0.01 eV (0.6%), and more held layers by 0.05 eV (2.7%), where the percentages are of those energies' mean size. The clean slab has no moment in rev-vdW-DF2, but r²SCAN+rVV10 has a magnetic state that is 1 meV an atom lower, which isn't used.", "method": "Plane-wave PAW DFT in our DFT code. rev-vdW-DF2 made the structures and vibrations, from starts that learned potentials proposed, and r²SCAN+rVV10, optB88-vdW and RPBE are single points on those structures. optB88-vdW is close kin to rev-vdW-DF2, so their agreement shows little, and RPBE has no dispersion, so it binds large fragments too weakly. A star marks what is adsorbed. Each fragment is alone in its cell on a clean face, where a film that grows is crowded and rough. Energies are electronic, with no zero-point energy unless they say so. The slab is Al32Ru32, with its lowest 32 atoms held, in a cell of 1.01 nm² by 22.5 Å, with a dipole correction. Its k-mesh is 2×2 shifted for structures and 3×3 for energies, which are extrapolated from a Gaussian smearing of 0.2 eV. Each energy had a search for lower electronic states. rev-vdW-DF2's also tested for a magnet, and the other methods have spin only where it found one. Wavenumbers are with the slab held still, so by the reduced mass the stretch of a bond to one of its atoms is too low, by up to about half where that atom is much the lighter. Reactants and products are each at their lowest found, and apart, from runs that aren't among those timed here. Free molecules and solids were relaxed in rev-vdW-DF2 too, in cells and meshes of their own, and each method has one cutoff for them and the slab. Atoms count as bonded within 1.22 times the sum of their covalent radii plus 0.1 Å, and hollows of different stacking aren't told apart.", "search": "The learned potential PET-MAD began 18 scans and 40 guesses with the bonds half made, and refined the lowest, which it also tried at 24 other places. Another learned potential climbed from 32 copies of the lowest tops. DFT tried 3 of the lowest paths, and a lower one may exist. Moves between sites and conformers are taken to be faster than the step. One calculator jumped between all these structures, which is the likely cause of any warning on its trajectory's energy.", "known_errors": ["Against 15 barriers of small molecules on Ru, Rh, Ir and NiAl, derived from measurements (three are those of functionals that match molecular beams, one of them RPBE), the mean absolute error was 0.41 eV (46% of the mean size) in rev-vdW-DF2, 0.50 (55%) in r²SCAN+rVV10, 0.35 (39%) in optB88-vdW and 0.16 (18%) in RPBE. On average rev-vdW-DF2 put the 7 from the gas 0.56 eV (77%) too low, the 5 splittings on the surface 0.29 eV (31%) too low and the 3 recombinations 0.28 eV (22%) too high. In rev-vdW-DF2, 29 differences between them of over 0.2 eV (0.87 on average) were 58% off, and 86% had the right sign. So rev-vdW-DF2 missed our pass mark (0.2 eV and 25%, with differences under 50% off and 85% right in sign). RPBE met it. Trends between faces are barely tested. No measured case had a halogen, a precursor or a large ligand, or was on Mo or a silicide.", "A random 162 steps were searched again on PET-MAD alone, about three times as hard and from another seed. In rev-vdW-DF2 its top was over 0.1 eV lower (about 14% of a typical barrier) in 24, and that much higher in 11. Only 10 of the lower ones were converged saddles that lead to the products, and those were at most 0.5 eV lower.", "As a test of the program alone, VASP made r²SCAN+rVV10 single points on the same structures for 1099 steps of smaller fragments without spin. Its barriers differed from our DFT code's by a mean 0.004 eV (0.6% of their mean size), and by at most 0.03."], "outcome": "The top is a saddle that was converged on DFT's forces, with a negative curvature along its mode. DFT relaxations from its two sides gave the structures before and after it. Those could stop at 0.05 eV/Å, so either may be a shelf and no true minimum.", "top_above_the_reactants_eV": {"rev-vdW-DF2": 0.58, "r²SCAN+rVV10": 0.45, "optB88-vdW": 0.65, "RPBE": 0.67, "range": "0.22 eV, 37% of their mean size (0.20 eV without RPBE)"}, "top_above_the_free_molecule_eV": {"rev-vdW-DF2": -1.87, "r²SCAN+rVV10": -2.24, "optB88-vdW": -1.74, "RPBE": -0.18, "range": "2.06 eV, 137% of their mean size (0.50 eV without RPBE)", "signs": "agree"}, "reaction_energy_eV": {"rev-vdW-DF2": 0.03, "r²SCAN+rVV10": -0.2, "optB88-vdW": 0.09, "RPBE": 0.12, "range": "0.32 eV, 291% of their mean size (0.29 eV without RPBE)", "signs": "differ"}, "rates": {"about": "By transition-state theory, at kT/h over the highest in free energy of the top and the two sides, with no tunnelling, diffusion or count of equivalent paths. Where two fragments meet, a constant is per site, and is to be multiplied by both coverages. The adsorbate's atoms vibrate harmonically on a rigid slab, with imaginary modes and those under 50 cm⁻¹ raised to that, which understates the entropy of what is loosely bound.", "°C": [200, 300, 400], "forward": {"rev-vdW-DF2_zero_point_change_to_the_top_eV": -0.17, "rev-vdW-DF2_prefactor_over_the_top_at_300_°C_per_s": "1.1e+13", "log10_rate_constant_per_s": {"rev-vdW-DF2": [8.5, 9.4, 10.0], "r²SCAN+rVV10": [10.0, 10.6, 11.0], "optB88-vdW": [7.8, 8.8, 9.5], "RPBE": [7.6, 8.7, 9.4], "range": [2.4, 1.9, 1.6], "range_without_RPBE": [2.2, 1.8, 1.5]}}, "backward": {"rev-vdW-DF2_zero_point_change_to_the_top_eV": -0.01, "rev-vdW-DF2_prefactor_over_the_top_at_300_°C_per_s": "7.0e+12", "log10_rate_constant_per_s": {"rev-vdW-DF2": [7.0, 8.1, 8.8], "r²SCAN+rVV10": [6.0, 7.3, 8.1], "optB88-vdW": [7.0, 8.0, 8.8], "RPBE": [7.1, 8.1, 8.8], "range": [1.1, 0.8, 0.7], "range_without_RPBE": [1.0, 0.8, 0.7]}}, "from_the_gas": {"about": "Of an ideal gas that is trapped at every collision, and then either leaves or takes this step, on 15 sites a nm².", "collisions_per_site_and_s_at_10_Pa": [8800.0, 8000.0, 7400.0], "log10_chance_per_collision": {"rev-vdW-DF2": [0.0, 0.0, 0.0], "r²SCAN+rVV10": [0.0, 0.0, 0.0], "optB88-vdW": [0.0, 0.0, 0.0], "RPBE": [-3.1, -3.5, -3.8], "range": [3.1, 3.5, 3.8], "range_without_RPBE": [0.0, 0.0, 0.0]}}}, "in_rev-vdW-DF2": {"apart": {"CH3CHCHC(CH3)O*": "C to 1 Ru (×3); O to 1 Al and 1 Ru", "CH3CCHC(CH3)O*": "C to 2 Ru; C to 1 Ru (×2); O to 1 Al and 1 Ru", "H*": "H to 2 Ru"}, "along_the_path": {"before": {"eV_against_the_top_on_the_structures_mesh": -0.29, "parting_C5–H6_Å": 1.11, "bonded": "C to 1 Ru (×3); O to 1 Al and 1 Ru"}, "top": {"eV_against_the_top_on_the_structures_mesh": 0.0, "parting_C5–H6_Å": 1.56, "bonded": "C to 2 Ru; H to 1 Ru; C to 1 Ru (×2); O to 1 Al and 1 Ru"}, "after": {"eV_against_the_top_on_the_structures_mesh": -0.59, "parting_C5–H6_Å": 2.94, "bonded": "C to 2 Ru; H to 2 Ru; C to 1 Ru (×2); O to 1 Al and 1 Ru"}}, "at_the_top": {"bonds_to_the_slab_Å": {"C5–Ru(s)": [2.1, 2.36], "H6–Ru(s)": [1.68], "C7–Ru(s)": [2.19], "C9–Ru(s)": [2.46], "O14–Al(s)": [1.85], "O14–Ru(s)": [2.38]}, "own_bonds_Å": {"C1–C5": 1.54, "C5–C7": 1.44, "C7–C9": 1.43, "C9–C10": 1.51, "C9–O14": 1.37}, "bader_charge_e": -1.17, "bader_charges_e": {"C1": 0.0, "C5": -0.29, "C7": -0.1, "C9": 0.41, "C10": 0.01, "O14": -1.26}, "work_function_eV": {"clean": 4.91, "with_it": 4.15}, "d_band_centre_of_the_bonded_atoms_when_clean_eV": -0.83, "largest_move_of_a_slab_atom_Å": 0.24, "wavenumbers_cm-1": "805i 74 106 119 134 196 221 246 263 268 335 403 460 475 506 564 621 809 847 927 970 979 998 1025 1129 1205 1287 1338 1347 1401 1407 1420 1427 1440 1771 2907 2908 2954 2974 2984 3016 3030", "structure_Å": "C1 0.00 0.00 2.75; H2 -0.03 0.68 3.62; H3 1.00 0.09 2.30; H4 -0.12 -1.03 3.13; C5 -1.15 0.37 1.81; H6 -1.16 1.94 1.76; C7 -2.39 -0.17 2.30; H8 -2.29 -0.97 3.04; C9 -3.75 0.18 2.03; C10 -4.80 -0.46 2.91; H11 -4.55 -1.50 3.16; H12 -4.86 0.14 3.84; H13 -5.79 -0.43 2.44; O14 -4.11 1.41 1.55; Ru(s) -0.73 1.60 0.16; Ru(s) -2.42 -0.82 0.21; Al(s) -3.26 1.74 -0.06; Ru(s) -5.89 1.69 0.00"}}, "notes": ["No barrier was sought between the gas and its adsorbed state."], "run_times": ["a search for a fragment's poses with the learned potential PET-MAD (78 atoms): 499 s on 16 vCPUs (AMD EPYC).", "a search for a step's saddles with the learned potential PET-MAD (78 atoms): 322 s on 16 vCPUs (AMD EPYC).", "rev-vdW-DF2 search for a saddle and its ends in our DFT code, with the learned potential PET-MAD choosing the steps, 2 runs (78 atoms): 346 to 540 s each on 16 vCPUs (AMD EPYC, Intel Xeon).", "rev-vdW-DF2 relaxation of a slab in our DFT code (64 atoms): 22 s on 16 vCPUs (AMD EPYC).", "rev-vdW-DF2 single point on a slab in our DFT code, with a search for lower electronic states, 3 runs (64 to 78 atoms): 40 to 566 s each on 16 vCPUs (Intel Xeon).", "r²SCAN+rVV10 single point on a slab in our DFT code, with a search for lower electronic states, 2 runs (64 to 78 atoms): 60 to 140 s each on 16 vCPUs (AMD EPYC, Intel Xeon).", "optB88-vdW single point on a slab in our DFT code, with a search for lower electronic states, 2 runs (64 to 78 atoms): 45 to 61 s each on 16 vCPUs (Intel Xeon).", "RPBE single point on a slab in our DFT code, with a search for lower electronic states, 2 runs (64 to 78 atoms): 22 to 49 s each on 16 vCPUs (Intel Xeon).", "searches for saddles and their ends with a learned potential, and not DFT (78 atoms): 18 s on one shared H100.", "rev-vdW-DF2 force constants of an adsorbate by finite differences in our DFT code, 3 runs (78 atoms): 331 to 637 s each on 16 vCPUs (AMD EPYC, Intel Xeon)."]}